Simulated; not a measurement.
{"material": "amorphous SiO₂/largely crystalline HfO₂ with an oxide layer of 50% Po and 50% Ti", "family": "dipole layers between amorphous silica and largely crystalline hafnia", "design": {"dopant": "Po", "codopant": "Ti", "share": 50}, "added_cations_1e14_per_cm2": {"Po": 3.63, "Ti": 3.63}, "method": "Learned potentials made this structure. NEP89 quenched the two films, and PET-MAD relaxed them, and then, with every mass set to 25 u, melted the middle of the stack at 5000 K, held it at 3200 K for 4.5 ps, cooled it to 1400 K in 9 ps and then to 100 K, and relaxed it. r²SCAN at 500 eV (PAW, Γ point, dipole correction) then relaxed it for up to 12 steps, towards 0.12 eV/Å. Atoms tagged 0 stayed where the potentials put them, and those tagged 2 moved as one body. The undoped stacks' and crystalline oxides' values were calculated beforehand in the DFT code, with the same PAW files. A threshold shift is the vacuum step of a blank, which is the same stack with a layer of HfO₂, less this stack's.", "check_against_measurements": "This method missed its check: for six elements, differences between mean shifts were 0.32 V off, where 0.25 was allowed and predicting no change gives 0.44. That supports a large change's direction, and not its size. The other quantities are unchecked. No measured shift was compared for Po. Measured with Ti alone, in other stacks: about +0.25 V for 1 nm of its oxide (Maeng et al., Applied Physics Letters 96, 082905, 2010).", "limits": "There is no silicon channel, gate metal or fixed charge, and the layer was put at the interface by hand. The potentials have no explicit long-range electrostatics. PET-MAD's energies favour large dipoles more than r²SCAN's do, so it probably exaggerates differences between layers. The slab's free faces can set its gap. The melt's height is fixed by an assumed volume for each oxide, which the added thickness mostly repeats.", "note": "This is one small glass. Its step scatters from glass to glass by 0.6 to 1.2 V, depending on the layer, so only the mean of many is a prediction. A state's shares are as the DFT code divides it among the atoms, and another division would give other shares.", "zero_of_the_shifts": "The blank only adds HfO₂ to HfO₂, which should shift nothing, yet its vacuum step lies 0.26 ± 0.05 V from that of the stack with no layer, for an unknown cause. So the zero of these shifts is unsure by about that much, and those from the blank were mostly more negative than the measured ones.", "threshold_shift_of_all_cells_V": {"mean": -0.823, "standard_error": 0.069, "cells": 125, "mean_from_the_stack_with_no_layer": -0.55}, "r2SCAN": {"vacuum_step_hafnia_less_silica_eV": -0.517, "slab_gap_eV": 2.754, "highest_filled_state_shares": {"O": 0.95, "Si": 0.0, "Hf": 0.05, "Po": 0.0, "Ti": 0.0}, "lowest_empty_state_shares": {"O": 0.2, "Si": 0.0, "Hf": 0.02, "Po": 0.0, "Ti": 0.77}, "threshold_shift_V": -0.849, "largest_force_left_eV_per_angstrom": 0.082, "dopants": {"Po": {"effective_coordination_number": 4.01, "oxygen_bond_angstrom": 2.081, "share_of_its_oxygens_on_Si": 0.29, "share_of_its_oxygens_on_Hf": 0.64}, "Ti": {"effective_coordination_number": 4.18, "oxygen_bond_angstrom": 1.864, "share_of_its_oxygens_on_Si": 0.29, "share_of_its_oxygens_on_Hf": 0.64}}, "Si_O_Si_bridges": 42, "oxygens_on_one_Si": 12, "O_O_bonds": 0}, "structure_from_the_learned_potentials": {"cell_angstrom": [10.5, 10.5, 29.0], "elements": "O O O O O Si Si O Si Si Si Si O O O O O O Si O O O Si O Si Si O Si Si O O O O O O Si O O O O Si O O O O Si Si Si O O O Si Si Si O O O O O O O Si O O O Si O O Si Si O O Hf O O O Hf Hf O O O O Hf O O Hf O O Hf O Hf O O O Hf O O O O O Hf Hf O O O O O O O Hf O O O O O O O Hf Hf Hf Hf O O O O O Hf O O Hf Hf O O Hf Hf O O Hf Hf O Hf Hf O O O Po O O O O O O O Ti Po O Po O Ti O Ti O Po Ti O O O O", "tags": "000111011101001011000011101100111010001100010100101011000010011110001111122112112121112111222211122221122222211211121122211122222212112112111221111111111111111111111111", "positions_angstrom": [[0.65, 7.372, 8.478], [7.923, 1.244, 8.706], [8.606, 9.774, 5.693], [1.306, 7.195, 18.591], [0.077, 9.673, 10.237], [7.682, 7.044, 9.876], [7.054, 9.508, 6.136], [6.986, 8.356, 10.53], [8.65, 2.662, 8.995], [6.336, 8.97, 11.887], [3.577, 5.791, 7.068], [0.11, 8.532, 13.936], [9.646, 9.429, 8.001], [1.666, 3.479, 5.141], [9.231, 7.449, 9.966], [0.365, 2.667, 7.239], [9.704, 5.042, 12.047], [3.105, 7.354, 10.323], [6.63, 6.561, 6.871], [2.725, 1.775, 6.763], [2.504, 6.864, 6.469], [7.392, 6.573, 8.316], [2.435, 0.388, 12.128], [1.342, 1.169, 11.244], [7.283, 3.77, 14.548], [6.426, 0.661, 8.444], [5.485, 0.564, 9.707], [8.266, 4.585, 11.544], [10.016, 9.482, 6.433], [9.395, 3.806, 5.369], [10.035, 1.958, 9.575], [7.388, 5.821, 10.924], [6.492, 0.11, 11.988], [0.58, 0.2, 6.25], [5.748, 2.639, 11.359], [1.262, 1.297, 7.253], [8.175, 3.65, 7.682], [7.003, 2.709, 5.442], [8.261, 3.508, 10.333], [3.997, 4.8, 10.596], [0.353, 3.848, 6.093], [1.536, 0.612, 8.681], [5.041, 6.431, 7.16], [8.016, 10.442, 18.354], [3.737, 4.37, 6.323], [3.332, 8.039, 11.783], [5.783, 1.675, 5.752], [3.136, 2.977, 5.758], [7.471, 4.066, 12.898], [4.432, 2.27, 5.024], [1.424, 5.533, 10.925], [7.929, 3.869, 6.095], [2.796, 5.79, 10.084], [0.524, 0.721, 9.94], [6.676, 9.743, 7.709], [6.801, 7.912, 5.966], [5.627, 1.62, 7.386], [6.175, 0.134, 5.31], [2.308, 9.284, 11.95], [0.434, 5.36, 6.709], [0.163, 8.031, 6.016], [10.194, 8.483, 9.2], [3.905, 0.812, 11.675], [3.224, 6.895, 12.919], [4.804, 8.631, 11.673], [0.928, 6.899, 6.922], [2.892, 5.455, 8.5], [7.207, 5.324, 5.984], [5.395, 1.063, 11.23], [0.636, 5.732, 12.357], [0.129, 2.314, 13.507], [9.858, 8.078, 15.307], [6.142, 6.211, 16.753], [1.471, 0.128, 21.963], [10.215, 8.233, 23.973], [6.673, 6.515, 20.392], [4.911, 0.305, 19.806], [3.218, 1.544, 22.446], [3.361, 3.188, 12.906], [7.09, 5.129, 15.373], [6.719, 0.174, 23.918], [0.042, 5.417, 15.832], [10.216, 6.793, 22.449], [1.534, 9.08, 14.542], [4.252, 9.344, 14.18], [8.304, 5.505, 19.697], [4.966, 7.907, 22.159], [10.147, 6.19, 20.352], [1.603, 0.401, 19.817], [4.806, 6.841, 15.26], [4.967, 9.38, 23.548], [8.478, 5.379, 21.963], [3.217, 0.175, 23.919], [8.464, 7.905, 22.161], [1.881, 2.983, 14.233], [3.221, 9.554, 16.752], [3.3, 1.446, 20.361], [6.713, 8.233, 23.976], [4.967, 2.659, 22.156], [6.719, 5.424, 23.918], [4.968, 4.13, 23.546], [1.517, 5.611, 19.802], [4.49, 6.711, 17.991], [10.22, 5.424, 23.923], [3.218, 5.425, 23.921], [3.218, 8.235, 23.973], [8.478, 0.127, 21.963], [1.47, 5.377, 21.964], [10.22, 0.173, 23.921], [2.88, 6.225, 14.833], [8.921, 6.286, 17.906], [8.468, 2.656, 22.161], [3.235, 6.72, 20.306], [6.105, 10.392, 15.665], [0.922, 4.382, 18.254], [1.467, 7.906, 22.162], [1.952, 1.62, 18.195], [0.005, 7.058, 16.863], [3.216, 6.795, 22.448], [6.715, 6.794, 22.449], [1.468, 9.38, 23.548], [0.885, 2.845, 16.116], [3.098, 9.524, 19.606], [6.43, 5.102, 18.408], [4.972, 0.132, 21.963], [10.219, 2.983, 23.97], [8.468, 9.379, 23.548], [6.716, 2.984, 23.972], [1.47, 2.656, 22.159], [1.47, 4.129, 23.548], [8.515, 1.535, 19.531], [3.22, 2.984, 23.972], [0.574, 9.8, 18.371], [3.052, 8.131, 18.14], [6.717, 1.546, 22.447], [10.304, 1.301, 20.366], [8.51, 3.56, 19.366], [8.471, 4.129, 23.547], [4.902, 5.606, 19.698], [6.738, 8.104, 16.532], [2.676, 3.388, 17.483], [10.219, 1.543, 22.446], [4.969, 5.38, 21.962], [3.268, 4.376, 19.211], [5.992, 2.787, 14.696], [9.064, 1.082, 13.752], [9.243, 0.353, 15.592], [6.807, 8.441, 13.359], [0.368, 7.251, 12.923], [6.623, 1.364, 20.33], [4.702, 3.283, 17.158], [5.447, 0.927, 17.868], [2.07, 7.184, 16.302], [6.576, 9.84, 17.538], [4.891, 4.238, 12.308], [2.885, 4.384, 15.604], [9.707, 3.896, 16.947], [9.702, 1.814, 17.785], [5.105, 1.88, 16.196], [1.44, 4.954, 13.544], [2.93, 10.136, 15.055], [3.353, 1.618, 15.69], [0.504, 0.618, 16.789], [5.815, 8.711, 14.883], [5.595, 9.129, 18.9], [2.255, 0.898, 13.653], [9.881, 9.732, 13.118], [8.595, 2.992, 15.078]]}, "structure_after_r2SCAN": {"cell_angstrom": [10.5, 10.5, 29.0], "elements": "O O O O O Si Si O Si Si Si Si O O O O O O Si O O O Si O Si Si O Si Si O O O O O O Si O O O O Si O O O O Si Si Si O O O Si Si Si O O O O O O O Si O O O Si O O Si Si O O Hf O O O Hf Hf O O O O Hf O O Hf O O Hf O Hf O O O Hf O O O O O Hf Hf O O O O O O O Hf O O O O O O O Hf Hf Hf Hf O O O O O Hf O O Hf Hf O O Hf Hf O O Hf Hf O Hf Hf O O O Po O O O O O O O Ti Po O Po O Ti O Ti O Po Ti O O O O", "tags": "000111011101001011000011101100111010001100010100101011000010011110001111122112112121112111222211122221122222211211121122211122222212112112111221111111111111111111111111", "positions_angstrom": [[0.65, 7.372, 8.478], [7.923, 1.244, 8.706], [8.606, 9.774, 5.693], [1.209, 6.949, 18.529], [0.067, 9.672, 10.234], [7.679, 7.023, 9.875], [7.054, 9.508, 6.136], [6.971, 8.329, 10.518], [8.645, 2.658, 8.994], [6.319, 8.893, 11.89], [3.577, 5.791, 7.068], [0.064, 8.421, 13.916], [9.646, 9.429, 8.001], [1.666, 3.479, 5.141], [9.226, 7.439, 9.964], [0.365, 2.667, 7.239], [9.661, 4.964, 12.013], [3.109, 7.276, 10.337], [6.63, 6.561, 6.871], [2.725, 1.775, 6.763], [2.504, 6.864, 6.469], [7.392, 6.573, 8.316], [2.421, 0.29, 12.144], [1.383, 1.12, 11.236], [7.225, 3.632, 14.506], [6.426, 0.661, 8.444], [5.48, 0.527, 9.702], [8.21, 4.544, 11.534], [10.016, 9.482, 6.433], [9.395, 3.806, 5.369], [10.034, 1.961, 9.594], [7.368, 5.802, 10.918], [6.479, 0.033, 11.989], [0.58, 0.2, 6.25], [5.703, 2.562, 11.371], [1.262, 1.297, 7.253], [8.175, 3.65, 7.682], [7.003, 2.709, 5.442], [8.199, 3.473, 10.324], [3.94, 4.69, 10.619], [0.353, 3.848, 6.093], [1.536, 0.612, 8.681], [5.041, 6.431, 7.16], [7.932, 10.233, 18.314], [3.737, 4.37, 6.323], [3.32, 7.945, 11.804], [5.783, 1.675, 5.752], [3.136, 2.977, 5.758], [7.414, 4.012, 12.877], [4.432, 2.27, 5.024], [1.38, 5.472, 10.883], [7.929, 3.869, 6.095], [2.782, 5.721, 10.089], [0.529, 0.719, 9.943], [6.676, 9.743, 7.709], [6.801, 7.912, 5.966], [5.627, 1.62, 7.386], [6.175, 0.134, 5.31], [2.29, 9.19, 11.949], [0.434, 5.36, 6.709], [0.163, 8.031, 6.016], [10.187, 8.478, 9.201], [3.909, 0.694, 11.727], [3.191, 6.768, 12.907], [4.792, 8.537, 11.684], [0.928, 6.899, 6.922], [2.892, 5.455, 8.5], [7.207, 5.324, 5.984], [5.374, 0.985, 11.235], [0.594, 5.643, 12.313], [0.01, 2.15, 13.418], [9.8, 7.951, 15.275], [6.096, 6.035, 16.756], [1.334, -0.101, 21.892], [10.078, 8.004, 23.902], [6.536, 6.311, 20.318], [4.777, 0.106, 19.761], [3.081, 1.316, 22.376], [3.306, 3.058, 12.93], [7.061, 4.961, 15.384], [6.583, -0.054, 23.847], [-0.07, 5.262, 15.787], [10.079, 6.564, 22.379], [1.477, 8.961, 14.544], [4.182, 9.136, 14.169], [8.179, 5.308, 19.652], [4.83, 7.679, 22.088], [10.025, 5.981, 20.272], [1.466, 0.17, 19.746], [4.76, 6.615, 15.239], [4.831, 9.152, 23.477], [8.342, 5.15, 21.893], [3.08, -0.054, 23.848], [8.327, 7.676, 22.091], [1.732, 2.861, 14.174], [3.186, 9.353, 16.746], [3.157, 1.229, 20.278], [6.577, 8.005, 23.905], [4.83, 2.43, 22.085], [6.582, 5.195, 23.848], [4.831, 3.902, 23.476], [1.392, 5.377, 19.749], [4.417, 6.496, 17.952], [10.083, 5.195, 23.852], [3.081, 5.197, 23.85], [3.081, 8.006, 23.903], [8.342, -0.101, 21.893], [1.333, 5.149, 21.893], [10.083, -0.056, 23.85], [2.825, 6.068, 14.817], [8.791, 6.064, 17.821], [8.331, 2.427, 22.09], [3.114, 6.488, 20.224], [6.041, 10.211, 15.614], [0.789, 4.159, 18.186], [1.33, 7.677, 22.092], [1.8, 1.401, 18.123], [-0.09, 6.889, 16.826], [3.079, 6.566, 22.377], [6.578, 6.566, 22.379], [1.331, 9.152, 23.478], [0.787, 2.649, 16.041], [2.967, 9.304, 19.562], [6.33, 4.857, 18.371], [4.835, -0.097, 21.892], [10.083, 2.755, 23.9], [8.331, 9.15, 23.478], [6.579, 2.756, 23.901], [1.334, 2.427, 22.088], [1.333, 3.901, 23.477], [8.388, 1.354, 19.486], [3.083, 2.755, 23.902], [0.444, 9.557, 18.268], [2.965, 7.901, 18.123], [6.58, 1.317, 22.377], [10.178, 1.091, 20.287], [8.422, 3.373, 19.283], [8.334, 3.901, 23.477], [4.781, 5.353, 19.643], [6.67, 7.934, 16.505], [2.558, 3.159, 17.418], [10.082, 1.314, 22.376], [4.832, 5.152, 21.891], [3.132, 4.145, 19.142], [5.914, 2.673, 14.625], [8.964, 0.915, 13.692], [9.097, 0.19, 15.516], [6.801, 8.338, 13.343], [0.341, 7.15, 12.898], [6.487, 1.171, 20.26], [4.612, 3.148, 17.119], [5.37, 0.768, 17.81], [1.99, 7.029, 16.258], [6.483, 9.671, 17.5], [4.801, 4.105, 12.318], [2.767, 4.222, 15.574], [9.603, 3.742, 16.901], [9.544, 1.645, 17.721], [5.046, 1.751, 16.175], [1.38, 4.827, 13.484], [2.901, 9.976, 15.076], [3.306, 1.426, 15.729], [0.334, 0.43, 16.754], [5.772, 8.545, 14.864], [5.459, 8.948, 18.819], [2.193, 0.776, 13.67], [9.846, 9.617, 13.08], [8.515, 2.82, 15.02]]}, "run_times": ["melt and quench of 2 cells with the learned potential PET-MAD, 64 runs (168 atoms): 2,137 to 4,847 s each on 4 vCPUs (AMD EPYC, Intel Xeon).", "r²SCAN relaxation, 127 runs (168 atoms): 443 to 2,405 s each on 16 vCPUs (AMD EPYC, Intel Xeon).", "HSE06 single point, 4 runs (168 atoms): 873 to 1,854 s each on 16 vCPUs (AMD EPYC, Intel Xeon)."]}